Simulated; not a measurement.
{"formula": "Ca2NiIrO6", "space_group": "P2_1/c", "property": "band gap", "method": {"name": "HSE06, without phonons or spin–orbit coupling", "program": "dft", "known_error": "In our tests on 44 magnetic insulators of 3d metals, HSE06 missed the measured gap, mostly an edge of absorption, by 0.7 eV on average, and was usually too wide."}, "notes": ["Whether the gap is direct is judged in the zone of the magnetic cell, which is twice as large as the crystal's primitive cell and folds its bands.", "Spin–orbit coupling, which is left out, may change this gap.", "An atomic sphere holds only a third to three quarters of a 4d or 5d ion's spin.", "The remaining notes are on the crystal's structure and ground state.", "The magnetic orders were compared without spin–orbit coupling, which is strong on Ir, and can change which is lowest.", "r²SCAN+U can choose the wrong magnetic order, or give one to a crystal that really has none."], "caution": "Some of these results are doubtful; see the notes after them.", "structure": {"cell": {"a": 5.354, "b": 5.551, "c": 9.31, "beta": 124.87}, "sites": [["Ca", "4e", 0.2335, 0.0596, 0.7484], ["Ni", "2a", 0, 0, 0], ["Ir", "2d", 0.5, 0, 0.5], ["O", "4e", 0.1612, 0.194, 0.454], ["O", "4e", 0.2604, 0.7113, 0.4497], ["O", "4e", 0.3506, 0.0276, 0.2568]], "relaxed_in": "r²SCAN+U (U = 2.4 eV on Ni)", "starting_structure": "a calculated one from the Materials Project"}, "values": {"band_gap_eV": 1.86, "gap_type": "direct", "least_direct_gap_eV": 1.86, "band_gap_with_spin_orbit_eV": null, "sizes_of_the_largest_moments_within_atomic_spheres_μB": {"Ni": 1.69, "Ir": 1.22, "O": 0.2}}, "ground_state": {"method": "r²SCAN+U", "program": "dft", "energy_above_hull_meV_per_atom": 0, "band_gap_eV": 0.75, "band_gap_with_spin_orbit_eV": 0.59, "magnetic_order": "antiferromagnetic"}, "notes_on_the_results": {"notes": ["HSE06 can hold up moments and open a false gap in a compound of a 4d or 5d metal that is really a metal, as many ruthenates and molybdates are.", "HSE06 with spin–orbit coupling isn't set up here for magnets. The change that the coupling makes in r²SCAN+U would leave a gap of 1.70 eV, but what it does to this partly filled shell there needn't hold in HSE06.", "The remaining notes are on the crystal's structure and ground state.", "In its magnetic order, a distortion shifts atoms by up to 0.03 Å, which is averaged out in the structure that is given.", "The ground state's band edges weren't searched for again with spin–orbit coupling, so its gap with that may be too wide."]}, "run_times": {"this_property": ["HSE06 single point (40 atoms, 16 k-points, spin-polarised): 1.9 min on 16 vCPUs (AMD EPYC)."]}}